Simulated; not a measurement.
{"formula": "Ag(O2)F", "space_group": "Cmcm", "property": "relaxed structure and formation energy", "method": {"name": "r²SCAN+rVV10", "program": "dft", "known_error": "On crystals of molecules or chains in our tests, it missed measured formation enthalpies by 0.07 eV per atom and volumes by 3% on average. Its competing phases and elements may have used any of our builds. Put on one zero, their energies agreed within 0.13 meV per atom in nine of ten, but about one magnetic run in fifty ended in another state."}, "notes": ["A learned potential took the relaxation's first steps, and DFT finished it. No distortion of lower symmetry was looked for, except any that an order of spins or orbitals brings, so the crystal may be unstable against one.", "The hull is built from a list of measured and predicted phases of these elements, in the same method. Most of those were relaxed by a learned potential and then loosely by DFT, which in a few left the potential's cell as it was.", "In our tests the cohesive energies of 22 transition metals missed by 0.4 eV per atom on average, and a compound carries its elements' errors in proportion.", "The formation energy is relative to fcc Ag, O₂ molecules and F₂ molecules.", "Its gap is called direct or indirect in the zone of the magnetic cell, which is twice as large as the crystal's primitive cell and folds its bands.", "Where the moments lie on non-metals, the gap in r²SCAN+rVV10 can be far narrower than a hybrid functional's.", "r²SCAN+rVV10 can choose the wrong magnetic order, or give one to a crystal that really has none."], "caution": "Some of these results are doubtful; see the notes after them.", "values": {"formation_energy_eV_per_atom": -0.548, "energy_above_hull_meV_per_atom": 70, "cohesive_energy_eV_per_atom": 2.99, "band_gap_eV": 0.99, "gap_is_direct": false, "least_direct_gap_eV": 1.09, "density_g_per_cm3": 5.09, "volume_Å3_per_atom": 12.96, "magnetic_order": "antiferromagnetic", "kind_of_order_is_decided_in_this_method": true, "net_moment_μB_per_formula_unit": 0.0, "dimensions_of_bonding": 1, "is_polar": false, "nearest_neighbours_Å": {"O–O": 1.22, "Ag–F": 2.17}, "neighbours": {"Ag": "4 F (2 at 2.17 and 2 at 2.57 Å, the nearest two 152° apart) and 6 O at 2.92 Å [2 more O at 3.18 Å]", "O": "1 O at 1.22 Å and 3 Ag at 2.92 Å", "F": "4 Ag (2 at 2.17 and 2 at 2.57 Å, the nearest two 152° apart)"}, "shortest_distances_of_other_pairs_Å": {"Ag–Ag": 3.58}, "lowest_mixture_of_other_formulas": [{"formula": "O2", "space_group": "C2/m", "share_of_atoms": 0.5, "formation_energy_eV_per_atom": -0.068, "structure_is_from": "the Materials Project"}, {"formula": "AgF", "space_group": "P6_3/mmc", "share_of_atoms": 0.5, "formation_energy_eV_per_atom": -1.169, "structure_is_from": "our own calculations"}], "energy_above_that_mixture_meV_per_atom": 70}, "structure": {"cell": {"a": 4.219, "b": 11.261, "c": 4.365}, "sites": [["Ag", "4c", 0, 0.166, 0.25], ["O", "8g", 0.1441, 0.4435, 0.25], ["F", "4c", 0, 0.7129, 0.25]], "relaxed_in": "r²SCAN+rVV10", "before_relaxation": {"source": "a calculated one from the Materials Project", "space_group": "C2/m", "cell": {"a": 13.276, "b": 3.908, "c": 4.809, "beta": 100.7}, "sites": [["Ag", "4i", 0.1706, 0, 0.2124], ["O", "8j", 0.0323, 0.3381, 0.2235], ["F", "4i", 0.243, 0, 0.7568]]}}, "notes_on_the_results": {"notes": ["The crystal's relaxation moved far from the starting structure.", "The crystal's relaxation began in space group C2/m with 8 atoms in the primitive cell, and ended within 0.03 Å of the higher symmetry of space group Cmcm.", "Through its 6 O and 4 F, Ag shares faces with 4 Ag, edges with 4 Ag, and corners with 2 Ag.", "The strongest bonds, judged by their lengths, form chains and separate O₂ groups, and the shortest contact between those is O–O at 2.53 Å. That joins two of one kind of part, and not parts of different kinds.", "The AgF in the mixture lies 30 meV per atom below a measured form, which is in space group Fm-3m (COD 9008598).", "Another structure of this formula, one from OQMD in space group P2_1, lies 2 meV per atom below the crystal, which counts as a tie, and has nearly the same volume."]}, "run_times": {"relaxation_and_ground_state": ["r²SCAN+rVV10 single point, 20 runs (8 atoms): from 7 s (192 k-points, light settings) to 21 s (192 k-points, spin-polarised, light settings) on 4 vCPUs (AMD EPYC), summing to 4.1 min.", "r²SCAN+rVV10 single point, 12 runs (spin-polarised): from 7 s (16 atoms, 120 k-points, light settings) to 12 s (16 atoms, 96 k-points, light settings) on 16 vCPUs (AMD EPYC), summing to 1.9 min.", "r²SCAN+rVV10 relaxation, 16 runs: from 8 s (8 atoms, 160 k-points, spin-polarised, 2 steps) to 55 s (8 atoms, 360 k-points, spin-polarised, 22 steps) on 16 vCPUs (AMD EPYC), summing to 6.3 min.", "r²SCAN+rVV10 single point with band energies, 3 runs (16 atoms, 192 k-points, spin-polarised): from 19 s (bands at 97 k-points) to 26 s (bands at 293 k-points) on 16 vCPUs (AMD EPYC), summing to 65 s.", "Together these used 2.7 vCPU-hours."]}}